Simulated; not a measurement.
{"material": "amorphous AlGaO₃ on Ge", "family": "amorphous insulators on silicon, germanium and other cubic channels", "design": {"channel": "Ge", "host": "Al", "guest": "Ga", "share": 0.5, "nitrogen": 0}, "what": "one periodic stack of amorphous AlGaO₃ and Ge(001), with two interfaces", "formula": "Al30Ga30Ge88O106", "method": "A stack is periodic, with two abrupt interfaces on Ge(001), and has no native oxide, interlayer, hydrogen or fixed charge. The insulator has just enough extra anions to take the electrons of the faces' cut bonds. The insulator was melted and quenched between the faces by the learned potential PET-MAD, with every mass set to 25 u, under restraints that keep the channel whole, its back bonds free of anions, the anions apart and the film unpolarised. Then r²SCAN relaxed it for up to about eight steps at one k-point, with the channel's inner planes held, and lined up the two sides by the potentials at their atoms. The insulator's edges are medians over 6 cells of the glass alone, which PET-MAD quenched and r²SCAN relaxed. They are from PBE0 with 1/ε∞ of exact exchange, in one snapshot of PET-MAD's zero-point and 300 K vibrations. The channel's edges are HSE06's at r²SCAN's lattice, with the valence edge raised as spin–orbit coupling raises r²SCAN's. The code is our DFT code, but for the channel's lattice and spin–orbit shift and the glass's ε∞, which are VASP's.", "check_against_measurements": {"summary": "This method failed its check, against internal photoemission from one group on 12 channels and photoemission from seven groups on silicon. Between channels, a change in the insulator's conduction edge over the channel's valence edge was 0.68 eV off (root mean square), where 0.5 was allowed and predicting no change gives 0.70. A change of insulator was 0.69 eV off for electrons, against 0.64, and 0.87 for holes, against 0.92. Without silica, both were about twice as far off as predicting no change. Against internal photoemission, the conduction edges of insulators other than silica lay 0.5 eV too low on silicon, on average, and 0.5 eV too high on germanium. Barriers for holes were 0.7 eV too high on average, and Al₂O₃'s and HfO₂'s on silicon 0.9 to 2.3 eV too high. Nine of the alloy channels weren't compared, SiGe among them. The channel's gap, which the barrier for electrons subtracts, is unchecked, as are the density, the permittivity and the bonds.", "properties": {}}, "caveats": ["The potential feels no long-range field, and it sets where the ions near the interface end up, and so the interface's dipole. Melting eight pairs again in r²SCAN moved their mean barriers by up to 0.7 eV, and the standard errors leave that out.", "A stack has a gap if r²SCAN gives it over 0.3 eV at its one k-point. The others are averaged in, and the mean is unsound if they are the majority.", "By our own rule, a cell is partly crystallised if its cations' strongest Bragg peak is over half a perfect crystal's. Glassy ones have 0.15 to 0.4 of it, and some lie between.", "The hybrid's gaps of these glasses can miss those of real films by about 2 eV either way. Silica's is 9.9 eV against a measured 8.9 (Afanas'ev and Stesmans, 2000)."], "against_photoemission": "This very pair wasn't compared. In the check's Al₂O₃ on Ge, the insulator's conduction edge over the channel's valence edge is 0.58 eV above one group's measured value, and the barrier for holes is 0.48 eV above what follows from that group's gap of the insulator. This design may miss by another amount.", "this_stack": {"electron_barrier_ev": 1.294, "hole_barrier_ev": 3.915, "r2scan_gap_at_one_k_point_ev": 0.801}, "mean_of_all_stacks": {"electron_barrier_ev": 1.301, "hole_barrier_ev": 3.907, "percent_with_a_gap": 100.0}, "partly_crystallised": false, "strongest_bragg_peak_of_the_cations": 0.232, "mean_atom_of_the_channel_faces": {"bonds_to_insulator_anions": 2.125, "bonds_to_insulator_cations": 0.0, "bonds_along_the_face": 0.0, "share_with_under_four_bonds": 0.0}, "largest_force_left_ev_angstrom": 0.026, "quench_ps": 14.4, "structure_from_learned_potential": {"lattice_angstrom": [[11.361, 0.0, 0.0], [0.0, 11.361, 0.0], [0.0, 0.0, 32.079]], "sites_fractional": [["Ge", 0.9881, 0.982, 0.4418], ["Ge", 0.2958, 0.2868, 0.4401], ["Ge", 0.9993, 0.5039, 0.4453], ["Ge", 0.2857, 0.7931, 0.4461], ["Ge", 0.508, 0.0082, 0.4501], ["Ge", 0.7477, 0.2366, 0.4405], ["Ge", 0.4925, 0.5023, 0.4422], ["Ge", 0.7769, 0.7745, 0.4454], ["Ge", 0.1309, 0.3807, 0.4013], ["Ge", 0.3938, 0.1326, 0.3995], ["Ge", 0.1376, 0.882, 0.3995], ["Ge", 0.3759, 0.6376, 0.4002], ["Ge", 0.6341, 0.3848, 0.4003], ["Ge", 0.8828, 0.124, 0.397], ["Ge", 0.6282, 0.8817, 0.4027], ["Ge", 0.8871, 0.6346, 0.3996], ["Ge", 0.0074, 0.2546, 0.3555], ["Ge", 0.2579, 0.0102, 0.3557], ["Ge", 0.009, 0.7585, 0.3549], ["Ge", 0.2516, 0.5072, 0.3559], ["Ge", 0.511, 0.2581, 0.3545], ["Ge", 0.751, 0.0013, 0.355], ["Ge", 0.5054, 0.755, 0.3562], ["Ge", 0.758, 0.5081, 0.356], ["Ge", 0.125, 0.125, 0.3099], ["Ge", 0.375, 0.375, 0.3099], ["Ge", 0.125, 0.625, 0.3099], ["Ge", 0.375, 0.875, 0.3099], ["Ge", 0.625, 0.125, 0.3099], ["Ge", 0.875, 0.375, 0.3099], ["Ge", 0.625, 0.625, 0.3099], ["Ge", 0.875, 0.875, 0.3099], ["Ge", 0.0, 0.0, 0.2656], ["Ge", 0.25, 0.25, 0.2656], ["Ge", 0.0, 0.5, 0.2656], ["Ge", 0.25, 0.75, 0.2656], ["Ge", 0.5, 0.0, 0.2656], ["Ge", 0.75, 0.25, 0.2656], ["Ge", 0.5, 0.5, 0.2656], ["Ge", 0.75, 0.75, 0.2656], ["Ge", 0.125, 0.375, 0.2213], ["Ge", 0.375, 0.125, 0.2213], ["Ge", 0.125, 0.875, 0.2213], ["Ge", 0.375, 0.625, 0.2213], ["Ge", 0.625, 0.375, 0.2213], ["Ge", 0.875, 0.125, 0.2213], ["Ge", 0.625, 0.875, 0.2213], ["Ge", 0.875, 0.625, 0.2213], ["Ge", 0.0, 0.25, 0.1771], ["Ge", 0.25, 0.0, 0.1771], ["Ge", 0.0, 0.75, 0.1771], ["Ge", 0.25, 0.5, 0.1771], ["Ge", 0.5, 0.25, 0.1771], ["Ge", 0.75, 0.0, 0.1771], ["Ge", 0.5, 0.75, 0.1771], ["Ge", 0.75, 0.5, 0.1771], ["Ge", 0.125, 0.125, 0.1328], ["Ge", 0.375, 0.375, 0.1328], ["Ge", 0.125, 0.625, 0.1328], ["Ge", 0.375, 0.875, 0.1328], ["Ge", 0.625, 0.125, 0.1328], ["Ge", 0.875, 0.375, 0.1328], ["Ge", 0.625, 0.625, 0.1328], ["Ge", 0.875, 0.875, 0.1328], ["Ge", 0.0037, 0.9948, 0.085], ["Ge", 0.256, 0.2408, 0.0867], ["Ge", 0.0052, 0.4923, 0.089], ["Ge", 0.2488, 0.7554, 0.0889], ["Ge", 0.4993, 0.9968, 0.0868], ["Ge", 0.7553, 0.2446, 0.0863], ["Ge", 0.5095, 0.4887, 0.0909], ["Ge", 0.7534, 0.749, 0.0891], ["Ge", 0.1284, 0.366, 0.0445], ["Ge", 0.3684, 0.106, 0.0388], ["Ge", 0.1185, 0.8574, 0.0389], ["Ge", 0.3891, 0.6274, 0.0554], ["Ge", 0.6217, 0.3611, 0.0429], ["Ge", 0.8852, 0.1275, 0.0389], ["Ge", 0.6241, 0.8657, 0.0444], ["Ge", 0.8733, 0.6129, 0.0485], ["Ge", 0.0276, 0.24, 0.9916], ["Ge", 0.2177, 0.9995, 0.9912], ["Ge", 0.9888, 0.7185, 0.9964], ["Ge", 0.2618, 0.5099, 0.0151], ["Ge", 0.509, 0.2236, 0.9965], ["Ge", 0.7392, 0.0023, 0.0018], ["Ge", 0.5235, 0.7086, 0.0041], ["Ge", 0.7367, 0.5054, 0.005], ["Ga", 0.1008, 0.5123, 0.5402], ["O", 0.7637, 0.8138, 0.7907], ["O", 0.8187, 0.0296, 0.8127], ["O", 0.7308, 0.4969, 0.8855], ["Al", 0.4643, 0.0624, 0.801], ["O", 0.8874, 0.876, 0.4628], ["O", 0.0988, 0.1551, 0.5548], ["O", 0.8973, 0.1976, 0.5764], ["Al", 0.1738, 0.9531, 0.5819], ["O", 0.1693, 0.9106, 0.8497], ["O", 0.4371, 0.2883, 0.7506], ["O", 0.7757, 0.4267, 0.6919], ["Ga", 0.567, 0.3075, 0.7859], ["Al", 0.3004, 0.9296, 0.7414], ["Ga", 0.9513, 0.0663, 0.5466], ["Ga", 0.661, 0.5974, 0.5213], ["Ga", 0.1081, 0.5223, 0.6293], ["O", 0.6664, 0.3987, 0.7564], ["O", 0.0865, 0.2806, 0.8554], ["O", 0.8944, 0.383, 0.7993], ["O", 0.3337, 0.3956, 0.8185], ["Al", 0.7649, 0.8552, 0.5408], ["O", 0.0785, 0.5617, 0.4867], ["O", 0.9953, 0.8003, 0.6424], ["O", 0.8692, 0.4372, 0.4643], ["O", 0.9931, 0.1397, 0.7841], ["O", 0.4579, 0.7502, 0.9577], ["O", 0.8596, 0.7701, 0.5721], ["O", 0.9903, 0.6278, 0.9458], ["Al", 0.826, 0.4509, 0.6406], ["O", 0.6083, 0.7414, 0.8513], ["O", 0.4761, 0.0145, 0.9077], ["Ga", 0.7387, 0.1313, 0.6872], ["Ga", 0.4419, 0.505, 0.8361], ["O", 0.6662, 0.9729, 0.8724], ["O", 0.5455, 0.5882, 0.4834], ["Ga", 0.3579, 0.5123, 0.6805], ["O", 0.2731, 0.5739, 0.5458], ["O", 0.7891, 0.6927, 0.9123], ["O", 0.2703, 0.9977, 0.54], ["O", 0.6424, 0.8624, 0.5776], ["O", 0.7975, 0.2374, 0.4944], ["O", 0.178, 0.4588, 0.919], ["O", 0.2455, 0.413, 0.7075], ["Al", 0.4522, 0.1661, 0.714], ["Al", 0.6159, 0.9502, 0.6267], ["O", 0.9998, 0.295, 0.9419], ["Ga", 0.4667, 0.7832, 0.6893], ["O", 0.6267, 0.1153, 0.98], ["O", 0.6405, 0.128, 0.4585], ["Ga", 0.941, 0.6875, 0.6742], ["O", 0.2639, 0.7998, 0.7728], ["O", 0.855, 0.729, 0.7214], ["Al", 0.84, 0.8387, 0.9251], ["O", 0.8557, 0.2151, 0.6582], ["Al", 0.1389, 0.8734, 0.7998], ["Ga", 0.1824, 0.1074, 0.5101], ["Al", 0.3823, 0.9883, 0.6503], ["O", 0.2473, 0.9555, 0.941], ["O", 0.1689, 0.6166, 0.9912], ["O", 0.7951, 0.0056, 0.5312], ["Al", 0.0475, 0.2874, 0.5804], ["Al", 0.019, 0.7763, 0.5894], ["O", 0.4647, 0.9854, 0.6013], ["O", 0.1716, 0.9929, 0.7633], ["O", 0.508, 0.9174, 0.813], ["O", 0.7116, 0.4451, 0.5328], ["O", 0.2309, 0.0109, 0.6283], ["O", 0.4189, 0.5267, 0.8935], ["O", 0.9862, 0.8312, 0.7953], ["Al", 0.613, 0.3684, 0.5709], ["O", 0.9748, 0.3914, 0.543], ["Ga", 0.2942, 0.379, 0.7612], ["O", 0.7306, 0.744, 0.5004], ["O", 0.4678, 0.4138, 0.574], ["O", 0.1831, 0.7972, 0.5794], ["Ga", 0.9507, 0.2479, 0.8249], ["Al", 0.5267, 0.7477, 0.5863], ["O", 0.2073, 0.2461, 0.7803], ["Ga", 0.6286, 0.0546, 0.9235], ["O", 0.9109, 0.8361, 0.9738], ["O", 0.3982, 0.8089, 0.8793], ["Ga", 0.2463, 0.8651, 0.8945], ["O", 0.9779, 0.4101, 0.6324], ["O", 0.3751, 0.1345, 0.8379], ["O", 0.9976, 0.3698, 0.7227], ["O", 0.5008, 0.4488, 0.6734], ["O", 0.6498, 0.2145, 0.5627], ["O", 0.8974, 0.8815, 0.8787], ["O", 0.0212, 0.9388, 0.5722], ["O", 0.5943, 0.211, 0.697], ["O", 0.2637, 0.2214, 0.4875], ["Ga", 0.7322, 0.8357, 0.7078], ["O", 0.1328, 0.1286, 0.9823], ["Ga", 0.5972, 0.7849, 0.7926], ["Al", 0.3222, 0.4609, 0.5795], ["Al", 0.1413, 0.6004, 0.9376], ["O", 0.5954, 0.1505, 0.8007], ["O", 0.0376, 0.0477, 0.4893], ["Al", 0.8642, 0.8883, 0.8275], ["O", 0.7416, 0.9534, 0.9477], ["O", 0.3936, 0.394, 0.4614], ["O", 0.6126, 0.2019, 0.8892], ["O", 0.7866, 0.99, 0.7169], ["O", 0.3288, 0.8845, 0.6912], ["O", 0.5658, 0.3911, 0.8358], ["Al", 0.8889, 0.7118, 0.7761], ["Ga", 0.3917, 0.6781, 0.9134], ["O", 0.988, 0.5841, 0.7746], ["O", 0.1043, 0.1505, 0.702], ["O", 0.3499, 0.1366, 0.6745], ["O", 0.5341, 0.0167, 0.5085], ["Ga", 0.4268, 0.9548, 0.5457], ["O", 0.7991, 0.2071, 0.739], ["Ga", 0.6882, 0.3473, 0.8721], ["O", 0.2197, 0.5422, 0.7697], ["O", 0.2211, 0.7637, 0.4932], ["Al", 0.5283, 0.8876, 0.868], ["O", 0.5284, 0.954, 0.6736], ["O", 0.3642, 0.4653, 0.977], ["Ga", 0.8563, 0.0727, 0.7603], ["O", 0.7149, 0.8254, 0.6503], ["O", 0.446, 0.6289, 0.7995], ["Ga", 0.0942, 0.5059, 0.7327], ["O", 0.9642, 0.4841, 0.8783], ["O", 0.3797, 0.6508, 0.713], ["Ga", 0.6177, 0.3824, 0.7001], ["Al", 0.8461, 0.3766, 0.514], ["Al", 0.1985, 0.1385, 0.6576], ["O", 0.6415, 0.6426, 0.5772], ["Ga", 0.3415, 0.4011, 0.926], ["Al", 0.7569, 0.7195, 0.6105], ["Al", 0.1243, 0.139, 0.7553], ["O", 0.5893, 0.7856, 0.7335], ["O", 0.1751, 0.3929, 0.5743], ["O", 0.8261, 0.607, 0.6393], ["O", 0.4818, 0.7321, 0.6364], ["O", 0.7222, 0.3644, 0.6126], ["O", 0.4081, 0.047, 0.7503], ["O", 0.0484, 0.6116, 0.5849], ["Ga", 0.2546, 0.2577, 0.8372], ["O", 0.6342, 0.6113, 0.986], ["O", 0.817, 0.4585, 0.962], ["Al", 0.2735, 0.7262, 0.5421], ["O", 0.0685, 0.5877, 0.6832], ["O", 0.2754, 0.5183, 0.6306], ["O", 0.8071, 0.2367, 0.8548], ["Al", 0.862, 0.5498, 0.9207], ["O", 0.3872, 0.9048, 0.4616], ["Al", 0.3252, 0.6554, 0.7649], ["Al", 0.0612, 0.3703, 0.9002], ["Al", 0.723, 0.6465, 0.8651], ["Ga", 0.7041, 0.1086, 0.8427], ["Ga", 0.0024, 0.2762, 0.6733], ["Ga", 0.4329, 0.1682, 0.8944], ["Ga", 0.6771, 0.1193, 0.5172], ["Al", 0.9334, 0.5164, 0.8226], ["O", 0.4196, 0.7866, 0.5494], ["O", 0.3047, 0.2722, 0.8933], ["O", 0.4578, 0.2648, 0.9466], ["O", 0.8298, 0.6305, 0.8249], ["O", 0.1096, 0.2365, 0.631], ["O", 0.7031, 0.0786, 0.6313], ["Al", 0.7688, 0.2062, 0.6067], ["O", 0.2261, 0.7035, 0.9119], ["Ga", 0.8368, 0.3662, 0.7429]]}, "structure_after_r2scan": {"lattice_angstrom": [[11.361, 0.0, 0.0], [0.0, 11.361, 0.0], [0.0, 0.0, 32.079]], "sites_fractional": [["Ge", 0.9781, 0.9802, 0.4395], ["Ge", 0.2856, 0.2834, 0.4385], ["Ge", 0.9889, 0.4993, 0.4443], ["Ge", 0.2757, 0.7885, 0.4439], ["Ge", 0.4968, 0.0039, 0.4476], ["Ge", 0.7382, 0.2319, 0.4387], ["Ge", 0.4839, 0.4976, 0.4402], ["Ge", 0.7692, 0.772, 0.4435], ["Ge", 0.1238, 0.3799, 0.4008], ["Ge", 0.3861, 0.1322, 0.3986], ["Ge", 0.1308, 0.8811, 0.3985], ["Ge", 0.3708, 0.6351, 0.3992], ["Ge", 0.6291, 0.3831, 0.4001], ["Ge", 0.8757, 0.1234, 0.3959], ["Ge", 0.6215, 0.8794, 0.4022], ["Ge", 0.8812, 0.6321, 0.3993], ["Ge", 0.0043, 0.2521, 0.3545], ["Ge", 0.2546, 0.0077, 0.3546], ["Ge", 0.0046, 0.7556, 0.3542], ["Ge", 0.2481, 0.5043, 0.355], ["Ge", 0.5077, 0.2555, 0.3538], ["Ge", 0.7468, 0.9977, 0.3541], ["Ge", 0.502, 0.752, 0.3551], ["Ge", 0.7547, 0.5049, 0.3551], ["Ge", 0.125, 0.125, 0.3099], ["Ge", 0.375, 0.375, 0.3099], ["Ge", 0.125, 0.625, 0.3099], ["Ge", 0.375, 0.875, 0.3099], ["Ge", 0.625, 0.125, 0.3099], ["Ge", 0.875, 0.375, 0.3099], ["Ge", 0.625, 0.625, 0.3099], ["Ge", 0.875, 0.875, 0.3099], ["Ge", 0.0, 0.0, 0.2656], ["Ge", 0.25, 0.25, 0.2656], ["Ge", 0.0, 0.5, 0.2656], ["Ge", 0.25, 0.75, 0.2656], ["Ge", 0.5, 0.0, 0.2656], ["Ge", 0.75, 0.25, 0.2656], ["Ge", 0.5, 0.5, 0.2656], ["Ge", 0.75, 0.75, 0.2656], ["Ge", 0.125, 0.375, 0.2213], ["Ge", 0.375, 0.125, 0.2213], ["Ge", 0.125, 0.875, 0.2213], ["Ge", 0.375, 0.625, 0.2213], ["Ge", 0.625, 0.375, 0.2213], ["Ge", 0.875, 0.125, 0.2213], ["Ge", 0.625, 0.875, 0.2213], ["Ge", 0.875, 0.625, 0.2213], ["Ge", 0.0, 0.25, 0.1771], ["Ge", 0.25, 0.0, 0.1771], ["Ge", 0.0, 0.75, 0.1771], ["Ge", 0.25, 0.5, 0.1771], ["Ge", 0.5, 0.25, 0.1771], ["Ge", 0.75, 0.0, 0.1771], ["Ge", 0.5, 0.75, 0.1771], ["Ge", 0.75, 0.5, 0.1771], ["Ge", 0.125, 0.125, 0.1328], ["Ge", 0.375, 0.375, 0.1328], ["Ge", 0.125, 0.625, 0.1328], ["Ge", 0.375, 0.875, 0.1328], ["Ge", 0.625, 0.125, 0.1328], ["Ge", 0.875, 0.375, 0.1328], ["Ge", 0.625, 0.625, 0.1328], ["Ge", 0.875, 0.875, 0.1328], ["Ge", 0.9994, 0.9974, 0.0851], ["Ge", 0.2528, 0.2419, 0.0863], ["Ge", 0.0032, 0.4943, 0.0888], ["Ge", 0.2453, 0.7586, 0.0891], ["Ge", 0.4969, 0.9979, 0.087], ["Ge", 0.7509, 0.2465, 0.0862], ["Ge", 0.5046, 0.4924, 0.0905], ["Ge", 0.7516, 0.7501, 0.0889], ["Ge", 0.1236, 0.3662, 0.0431], ["Ge", 0.3619, 0.1033, 0.0385], ["Ge", 0.1102, 0.8586, 0.039], ["Ge", 0.3823, 0.6301, 0.0538], ["Ge", 0.6144, 0.3615, 0.0424], ["Ge", 0.8778, 0.1274, 0.0378], ["Ge", 0.6185, 0.8652, 0.044], ["Ge", 0.8688, 0.6126, 0.0475], ["Ge", 0.0206, 0.237, 0.9913], ["Ge", 0.2088, 0.999, 0.9911], ["Ge", 0.9846, 0.7165, 0.9959], ["Ge", 0.2509, 0.5164, 0.0136], ["Ge", 0.4985, 0.2232, 0.9969], ["Ge", 0.7277, 0.0052, 0.0013], ["Ge", 0.5179, 0.7105, 0.0027], ["Ge", 0.7294, 0.5043, 0.0052], ["Ga", 0.0869, 0.5063, 0.5395], ["O", 0.7401, 0.8086, 0.7896], ["O", 0.7945, 0.026, 0.8112], ["O", 0.7119, 0.494, 0.8848], ["Al", 0.4431, 0.0569, 0.8], ["O", 0.8792, 0.8733, 0.4604], ["O", 0.0873, 0.1438, 0.5544], ["O", 0.8836, 0.1913, 0.5746], ["Al", 0.1554, 0.9533, 0.5789], ["O", 0.1509, 0.8996, 0.8487], ["O", 0.4173, 0.2843, 0.7487], ["O", 0.7543, 0.4232, 0.6906], ["Ga", 0.5457, 0.3031, 0.7849], ["Al", 0.2781, 0.9269, 0.7396], ["Ga", 0.9347, 0.0609, 0.5441], ["Ga", 0.6487, 0.5948, 0.5196], ["Ga", 0.0869, 0.5243, 0.6301], ["O", 0.6452, 0.394, 0.7552], ["O", 0.0685, 0.2763, 0.8542], ["O", 0.8746, 0.3788, 0.798], ["O", 0.3172, 0.3924, 0.8164], ["Al", 0.7487, 0.8512, 0.5395], ["O", 0.0631, 0.5585, 0.4866], ["O", 0.9788, 0.7966, 0.641], ["O", 0.859, 0.4293, 0.4623], ["O", 0.9705, 0.1374, 0.7826], ["O", 0.4579, 0.7506, 0.9548], ["O", 0.8421, 0.7658, 0.5713], ["O", 0.9748, 0.6214, 0.9441], ["Al", 0.8068, 0.4494, 0.6398], ["O", 0.5888, 0.7368, 0.8509], ["O", 0.4579, 0.0127, 0.9083], ["Ga", 0.7198, 0.1288, 0.685], ["Ga", 0.4246, 0.504, 0.8339], ["O", 0.6453, 0.9699, 0.8716], ["O", 0.533, 0.5847, 0.4819], ["Ga", 0.3366, 0.5073, 0.679], ["O", 0.2573, 0.5718, 0.5456], ["O", 0.7741, 0.6896, 0.9115], ["O", 0.2554, 0.9925, 0.5372], ["O", 0.6257, 0.8582, 0.5763], ["O", 0.7847, 0.2324, 0.493], ["O", 0.1597, 0.4534, 0.9176], ["O", 0.2247, 0.4091, 0.7063], ["Al", 0.4329, 0.1615, 0.7125], ["Al", 0.5969, 0.9475, 0.6251], ["O", 0.9857, 0.2875, 0.9413], ["Ga", 0.4449, 0.7803, 0.6873], ["O", 0.615, 0.1156, 0.9785], ["O", 0.6292, 0.1245, 0.4561], ["Ga", 0.9208, 0.6877, 0.6736], ["O", 0.2429, 0.7966, 0.7706], ["O", 0.8333, 0.7271, 0.7205], ["Al", 0.8286, 0.8348, 0.9245], ["O", 0.8382, 0.2122, 0.6563], ["Al", 0.1175, 0.869, 0.7985], ["Ga", 0.1687, 0.1043, 0.508], ["Al", 0.3632, 0.9868, 0.648], ["O", 0.2266, 0.9506, 0.9403], ["O", 0.146, 0.6181, 0.9911], ["O", 0.7788, 0.0007, 0.5291], ["Al", 0.0362, 0.2793, 0.5775], ["Al", 0.0024, 0.7731, 0.588], ["O", 0.4467, 0.9822, 0.5992], ["O", 0.1498, 0.9896, 0.7622], ["O", 0.4878, 0.9127, 0.8122], ["O", 0.6977, 0.4414, 0.5308], ["O", 0.2121, 0.0099, 0.6258], ["O", 0.4021, 0.5256, 0.8905], ["O", 0.9637, 0.8287, 0.7938], ["Al", 0.5974, 0.3652, 0.569], ["O", 0.9603, 0.3849, 0.542], ["Ga", 0.274, 0.374, 0.7597], ["O", 0.7199, 0.741, 0.4985], ["O", 0.4516, 0.4092, 0.5729], ["O", 0.1661, 0.7961, 0.5771], ["Ga", 0.931, 0.2444, 0.8242], ["Al", 0.5092, 0.7431, 0.5843], ["O", 0.1871, 0.2423, 0.7794], ["Ga", 0.6122, 0.0483, 0.9234], ["O", 0.9109, 0.8335, 0.9706], ["O", 0.38, 0.8046, 0.8791], ["Ga", 0.2283, 0.8588, 0.8942], ["O", 0.9595, 0.4122, 0.6332], ["O", 0.3557, 0.1293, 0.8373], ["O", 0.977, 0.3681, 0.7218], ["O", 0.4807, 0.4467, 0.6723], ["O", 0.636, 0.212, 0.5603], ["O", 0.8766, 0.8778, 0.8768], ["O", 0.0026, 0.9328, 0.5698], ["O", 0.5742, 0.2074, 0.695], ["O", 0.2503, 0.2184, 0.4859], ["Ga", 0.7093, 0.8331, 0.707], ["O", 0.1334, 0.1336, 0.9817], ["Ga", 0.5726, 0.7767, 0.7917], ["Al", 0.3051, 0.4551, 0.578], ["Al", 0.1249, 0.5942, 0.9368], ["O", 0.5738, 0.146, 0.7995], ["O", 0.0228, 0.0475, 0.4875], ["Al", 0.8408, 0.885, 0.826], ["O", 0.7297, 0.9501, 0.9477], ["O", 0.3862, 0.3882, 0.4594], ["O", 0.5923, 0.1996, 0.8885], ["O", 0.7638, 0.9873, 0.7157], ["O", 0.308, 0.883, 0.6893], ["O", 0.548, 0.389, 0.8342], ["Al", 0.8664, 0.7079, 0.7752], ["Ga", 0.3772, 0.6738, 0.9145], ["O", 0.9666, 0.5808, 0.7738], ["O", 0.0858, 0.1493, 0.7007], ["O", 0.3303, 0.1338, 0.6729], ["O", 0.5209, 0.0132, 0.5065], ["Ga", 0.4118, 0.9513, 0.5433], ["O", 0.7789, 0.2045, 0.7369], ["Ga", 0.6684, 0.3451, 0.8714], ["O", 0.2001, 0.5394, 0.7685], ["O", 0.2086, 0.7588, 0.4906], ["Al", 0.509, 0.8823, 0.8674], ["O", 0.5085, 0.9523, 0.6718], ["O", 0.3447, 0.4922, 0.9702], ["Ga", 0.8324, 0.0705, 0.7591], ["O", 0.6959, 0.8234, 0.6492], ["O", 0.4299, 0.6277, 0.7963], ["Ga", 0.0725, 0.5038, 0.7325], ["O", 0.9451, 0.478, 0.8768], ["O", 0.3568, 0.6477, 0.7107], ["Ga", 0.5966, 0.3782, 0.6989], ["Al", 0.8324, 0.3722, 0.5123], ["Al", 0.1789, 0.136, 0.656], ["O", 0.6256, 0.6393, 0.5755], ["Ga", 0.3261, 0.4015, 0.9243], ["Al", 0.7384, 0.7177, 0.6096], ["Al", 0.1025, 0.1361, 0.7543], ["O", 0.5659, 0.7829, 0.7321], ["O", 0.1641, 0.3817, 0.5696], ["O", 0.8067, 0.6054, 0.6387], ["O", 0.4634, 0.7305, 0.6344], ["O", 0.7066, 0.3617, 0.6106], ["O", 0.3869, 0.0434, 0.7491], ["O", 0.0324, 0.6076, 0.5838], ["Ga", 0.238, 0.2542, 0.836], ["O", 0.6282, 0.6115, 0.9864], ["O", 0.8018, 0.4547, 0.9609], ["Al", 0.257, 0.7235, 0.5403], ["O", 0.0494, 0.5893, 0.6836], ["O", 0.2528, 0.5105, 0.6293], ["O", 0.7864, 0.2336, 0.8534], ["Al", 0.8464, 0.5467, 0.9201], ["O", 0.376, 0.9016, 0.4592], ["Al", 0.3048, 0.6528, 0.7628], ["Al", 0.0426, 0.3652, 0.8994], ["Al", 0.7043, 0.6434, 0.8651], ["Ga", 0.682, 0.1062, 0.842], ["Ga", 0.9836, 0.2758, 0.6718], ["Ga", 0.4159, 0.1658, 0.8947], ["Ga", 0.6628, 0.1159, 0.5148], ["Al", 0.9124, 0.5122, 0.8217], ["O", 0.4037, 0.7834, 0.5473], ["O", 0.2914, 0.2724, 0.8916], ["O", 0.4385, 0.2663, 0.9478], ["O", 0.8089, 0.6263, 0.824], ["O", 0.0913, 0.2357, 0.6294], ["O", 0.6848, 0.0763, 0.6291], ["Al", 0.7538, 0.203, 0.6045], ["O", 0.2119, 0.6983, 0.9127], ["Ga", 0.8157, 0.3631, 0.7417]]}, "definitions": "The barrier for holes is the channel's valence edge less the insulator's, and that for electrons is the insulator's conduction edge less the channel's. By our own rule, the glass's valence edge passes over one filled level for every 20 anions, which in oxides usually puts it 0.2 to 0.7 eV under the highest, and with nitrogen can put it further. Its conduction edge passes over up to as many empty levels that are spread over fewer than ten atoms.", "run_times": ["r²SCAN and HSE06 on the channel's crystal in our DFT code (8 atoms): 44 s on 16 vCPUs (Intel Xeon).", "melt, quench and vibrations of the glass with PET-MAD, 6 runs (125 atoms): 2,563 to 3,198 s each on 4 vCPUs (AMD EPYC).", "r²SCAN relaxation of the glass in our DFT code, 6 runs (125 atoms): 83 to 258 s each on 16 vCPUs (AMD EPYC).", "levels of the glass in our DFT code, once with HSE06 and twice with dielectric-dependent PBE0, 6 runs (125 atoms): 264 to 330 s each on 16 vCPUs (AMD EPYC).", "melt and quench of the insulator on the channel with PET-MAD, 10 runs (254 atoms): 1,251 to 1,963 s each on 16 vCPUs (AMD EPYC).", "r²SCAN relaxation of the stack in our DFT code, 10 runs (254 atoms): 256 to 722 s each on 16 vCPUs (AMD EPYC, Intel Xeon)."]}